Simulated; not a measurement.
{"formula": "InBr", "space_group": "Cmcm", "property": "relaxed structure and ground state", "method": {"name": "AM05", "program": "VASP 6.6.1", "in_general": "The crystal is relaxed with density functional theory in VASP, a plane-wave PAW code, using AM05, a GGA functional, with spin. DFT starts from a learned potential's guess (PET-MAD or PET-OMat) where that lies near the starting structure, and from the starting structure too where the guess goes far. A few collinear magnetic orders are tried wherever a moment survives, and the relaxation keeps the starting symmetry unless such an order lowers it. All this is at 0 K, for perfectly ordered crystals, without zero-point energy, spin–orbit coupling, a Hubbard U or long-range dispersion forces. VASP gives the energies, forces and stresses, and our own optimiser moves the atoms and the cell, with the stress corrected for the finite cutoff."}, "structure": {"cell": {"a": 4.539, "b": 12.219, "c": 4.556}, "sites": [["In", "4c", 0, 0.1065, 0.25], ["Br", "4c", 0, 0.3515, 0.25]], "relaxed_in": "AM05", "starting_structure": "a measured one from the Crystallography Open Database", "before_relaxation": {"space_group": "Cmcm", "cell": {"a": 4.46, "b": 12.39, "c": 4.73}, "sites": [["In", "4c", 0, 0.114, 0.25], ["Br", "4c", 0, 0.34, 0.25]]}}, "values": {"volume_Å3_per_atom": 31.59, "density_g_per_cm3": 5.12, "formation_energy_eV_per_atom": -0.6, "band_gap_eV": 0.9, "least_direct_gap_eV": 1.16, "magnetic_order": "none"}, "measured": ["Measured at an unlisted temperature: a = 4.460 Å, b = 12.390 Å and c = 4.730 Å (Wyckoff, Crystal Structures, volume 1, 1963; COD 9008982). The relaxed volume is 3.3% smaller. In the measured cell, the relaxed fractional coordinates put every atom within 0.15 Å of its measured place."], "notes_on_the_results": {"notes": ["Relaxed InBr: space group Cmcm, 4 atoms in the primitive cell, 31.59 Å³ per atom, 5.12 g/cm³", "Neighbours: In has 5 Br (1 at 2.99 and 4 at 3.26 Å) and 2 In at 3.46 Å [2 more Br at 3.85 Å]. Br has 5 In (1 at 2.99 and 4 at 3.26 Å).", "The strongest bonds, judged by their lengths, form layers, and the shortest contact between those is In–In at 3.46 Å.", "Formation energy: −0.600 eV per atom, from tetragonal In (space group I4/mmm) and solid Br₂ (space group Cmce).", "Magnetism: no moments survive from a start with parallel spins.", "Band gap (AM05): 0.90 eV, indirect, from a point near k = (0.54, 0, 0) to a point near k = (0, 1, 0.34). The least direct gap is 1.16 eV, at a point near k = (0, 1, 0.34). Here k is in the reciprocal axes of the conventional cell."]}, "run_times": {"this_calculation": ["VASP, AM05 single point (4 atoms, 36 k-points, spin-polarised, light settings): 21 s on 16 vCPUs (AMD EPYC).", "The learned potential PET-OMat, finite-difference Hessian to precondition DFT's relaxation, 2 runs (4 atoms): 7 to 13 s each on 4 vCPUs (Intel Xeon).", "VASP, AM05 relaxation, 2 runs (4 atoms, 4 steps): 68 s (36 k-points) and 70 s (160 k-points) on 16 vCPUs.", "VASP, AM05 single point with band energies (4 atoms, 72 k-points, bands at 147 k-points): 39 s on 16 vCPUs (Intel Xeon).", "Together these used 54 vCPU-minutes."]}}